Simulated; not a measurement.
{"material": "amorphous Si₀.₅Ti₀.₅O₁.₂₂N₀.₅₂ on 4H-SiC", "family": "amorphous insulators on GaN and silicon carbide", "design": {"channel": "4H-SiC", "host": "Si", "guest": "Ti", "share": 0.5, "nitrogen": 0.3}, "what": "one periodic stack of amorphous Si₀.₅Ti₀.₅O₁.₂₂N₀.₅₂ and 4H-SiC(0001), with two interfaces", "formula": "Ti20C120H24N24O56Si140", "method": "Quenched from the melt with the learned potential PET-MAD, and partly relaxed in r²SCAN with the channel's inner planes held. The barriers use this stack's line-up, HSE06 edges for the channel, and dielectric-dependent PBE0 edges for the vibrating glass. The channel is two mirrored halves, whose backs are capped with hydrogen and face each other across a gap.", "check_against_measurements": {"summary": "Barriers for holes were compared with 18 photoemission values from three groups, mostly of simple oxides on GaN. A change of insulator within one group's values was 0.63 eV off, against 1.03 eV for predicting no change, but among the metal oxides alone it was hardly better than predicting no change. Barriers for electrons failed the same check (1.6 eV off, no better than no change), and oxynitrides, the interface's own dipole and the other properties are unchecked.", "properties": {"barrier for holes": {"bar": "missed, with an error in a change of 0.63 eV, where 0.5 was allowed and predicting no change gives 1.03", "least_change_taken_as_resolved": "0.65 eV"}}, "failed": {"barrier for electrons": "an error in a change of 1.63 eV, against a bar of 0.50 and 1.60 for predicting no change"}}, "known_limit": "Against 12 measured cases on GaN and SiC, ten of this method's conduction edges were within about 0.8 eV, as often high as low. MgO's was about 3 eV too low, and that of an oxide of Al and Ti 1.5 eV too high. So a change in the barrier for electrons between insulators was no better than predicting none.", "caveats": ["By our own rule, a cell is partly crystallised if its cations' strongest Bragg peak is over half a perfect crystal's. Glassy ones have 0.15 to 0.4 of it, and some lie between.", "The hybrid's gaps of these glasses can miss those of real films by about 2 eV either way. Silica's is 9.9 eV against a measured 8.9 (Afanas'ev and Stesmans, 2000), and MgO's barriers on GaN are 2.3 eV for holes and 0.1 for electrons, against a measured 1.2 and 2.8 (Supardan and colleagues, 2019)."], "against_photoemission": "This very pair wasn't compared. In the check's SiO₂ on 4H-SiC, the insulator's conduction edge over the channel's valence edge is 0.13 eV above one group's measured value, and the barrier for holes is 0.88 eV above one group's measured value. Nitrogen moves the valence edge, and this design may miss by another amount.", "quench_ps": 13.8, "partly_crystallised": false, "strongest_bragg_peak_of_the_cations": 0.31, "barriers_ev": {"electrons": -0.31, "holes": 1.748}, "r2scan_gap_at_one_k_point_ev": 0.897, "largest_force_left_ev_angstrom": 0.172, "structure_from_learned_potential": {"lattice_angstrom": [[9.228, 5.328, 0.0], [-9.228, 5.328, 0.0], [0.0, 0.0, 45.352]], "sites_fractional": [["Si", 0.0023, 0.5059, 0.6062], ["Si", 0.1681, 0.834, 0.6046], ["Si", 0.01, 0.009, 0.6063], ["Si", 0.1647, 0.3349, 0.6032], ["Si", 0.3302, 0.6644, 0.602], ["Si", 0.3419, 0.1751, 0.6058], ["Si", 0.4963, 0.4986, 0.6055], ["Si", 0.6611, 0.8335, 0.6059], ["Si", 0.4995, 0.9979, 0.604], ["Si", 0.6744, 0.3394, 0.6043], ["Si", 0.8373, 0.6749, 0.6054], ["Si", 0.8343, 0.168, 0.6024], ["C", 0.1652, 0.6684, 0.5895], ["C", 0.3349, 0.0042, 0.5918], ["C", 0.1728, 0.1712, 0.5906], ["C", 0.333, 0.4986, 0.5896], ["C", 0.4992, 0.8333, 0.5893], ["C", 0.5057, 0.3375, 0.5909], ["C", 0.6648, 0.6678, 0.5924], ["C", 0.8356, 0.9988, 0.5919], ["C", 0.6663, 0.1677, 0.5903], ["C", 0.8371, 0.5068, 0.5907], ["C", 0.0044, 0.8405, 0.5913], ["C", 0.9997, 0.3374, 0.5901], ["Si", 0.1655, 0.6666, 0.5486], ["Si", 0.3333, 0.0008, 0.5494], ["Si", 0.1678, 0.167, 0.549], ["Si", 0.3334, 0.4994, 0.5485], ["Si", 0.5001, 0.8334, 0.5484], ["Si", 0.501, 0.3341, 0.5491], ["Si", 0.6659, 0.6667, 0.5497], ["Si", 0.8339, 0.999, 0.5494], ["Si", 0.6663, 0.1668, 0.5487], ["Si", 0.8343, 0.5015, 0.5492], ["Si", 0.0009, 0.8349, 0.5493], ["Si", 0.0001, 0.3348, 0.5487], ["C", 0.1667, 0.5, 0.535], ["C", 0.3333, 0.8333, 0.535], ["C", 0.1667, 1.0, 0.535], ["C", 0.3333, 0.3333, 0.535], ["C", 0.5, 0.6667, 0.535], ["C", 0.5, 0.1667, 0.535], ["C", 0.6667, 0.5, 0.535], ["C", 0.8333, 0.8333, 0.535], ["C", 0.6667, 1.0, 0.535], ["C", 0.8333, 0.3333, 0.535], ["C", 0.0, 0.6667, 0.535], ["C", 0.0, 0.1667, 0.535], ["Si", 0.1667, 0.5, 0.4932], ["Si", 0.3333, 0.8333, 0.4932], ["Si", 0.1667, 1.0, 0.4932], ["Si", 0.3333, 0.3333, 0.4932], ["Si", 0.5, 0.6667, 0.4932], ["Si", 0.5, 0.1667, 0.4932], ["Si", 0.6667, 0.5, 0.4932], ["Si", 0.8333, 0.8333, 0.4932], ["Si", 0.6667, 1.0, 0.4932], ["Si", 0.8333, 0.3333, 0.4932], ["Si", 0.0, 0.6667, 0.4932], ["Si", 0.0, 0.1667, 0.4932], ["C", 0.1667, 0.6667, 0.4793], ["C", 0.3333, 0.0, 0.4793], ["C", 0.1667, 0.1667, 0.4793], ["C", 0.3333, 0.5, 0.4793], ["C", 0.5, 0.8333, 0.4793], ["C", 0.5, 0.3333, 0.4793], ["C", 0.6667, 0.6667, 0.4793], ["C", 0.8333, 0.0, 0.4793], ["C", 0.6667, 0.1667, 0.4793], ["C", 0.8333, 0.5, 0.4793], ["C", 0.0, 0.8333, 0.4793], ["C", 0.0, 0.3333, 0.4793], ["Si", 0.1667, 0.6667, 0.4377], ["Si", 0.3333, 0.0, 0.4377], ["Si", 0.1667, 0.1667, 0.4377], ["Si", 0.3333, 0.5, 0.4377], ["Si", 0.5, 0.8333, 0.4377], ["Si", 0.5, 0.3333, 0.4377], ["Si", 0.6667, 0.6667, 0.4377], ["Si", 0.8333, 0.0, 0.4377], ["Si", 0.6667, 0.1667, 0.4377], ["Si", 0.8333, 0.5, 0.4377], ["Si", 0.0, 0.8333, 0.4377], ["Si", 0.0, 0.3333, 0.4377], ["C", 1.0, 0.5, 0.4239], ["C", 0.1667, 0.8333, 0.4239], ["C", 0.0, 0.0, 0.4239], ["C", 0.1667, 0.3333, 0.4239], ["C", 0.3333, 0.6667, 0.4239], ["C", 0.3333, 0.1667, 0.4239], ["C", 0.5, 0.5, 0.4239], ["C", 0.6667, 0.8333, 0.4239], ["C", 0.5, 1.0, 0.4239], ["C", 0.6667, 0.3333, 0.4239], ["C", 0.8333, 0.6667, 0.4239], ["C", 0.8333, 0.1667, 0.4239], ["Si", 1.0, 0.5, 0.3822], ["Si", 0.1667, 0.8333, 0.3822], ["Si", 0.0, 0.0, 0.3822], ["Si", 0.1667, 0.3333, 0.3822], ["Si", 0.3333, 0.6667, 0.3822], ["Si", 0.3333, 0.1667, 0.3822], ["Si", 0.5, 0.5, 0.3822], ["Si", 0.6667, 0.8333, 0.3822], ["Si", 0.5, 1.0, 0.3822], ["Si", 0.6667, 0.3333, 0.3822], ["Si", 0.8333, 0.6667, 0.3822], ["Si", 0.8333, 0.1667, 0.3822], ["C", 0.1667, 0.6667, 0.3683], ["C", 0.3333, 0.0, 0.3683], ["C", 0.1667, 0.1667, 0.3683], ["C", 0.3333, 0.5, 0.3683], ["C", 0.5, 0.8333, 0.3683], ["C", 0.5, 0.3333, 0.3683], ["C", 0.6667, 0.6667, 0.3683], ["C", 0.8333, 0.0, 0.3683], ["C", 0.6667, 0.1667, 0.3683], ["C", 0.8333, 0.5, 0.3683], ["C", 0.0, 0.8333, 0.3683], ["C", 0.0, 0.3333, 0.3683], ["H", 0.1667, 0.6667, 0.3447], ["H", 0.3333, 0.0, 0.3447], ["H", 0.1667, 0.1667, 0.3447], ["H", 0.3333, 0.5, 0.3447], ["H", 0.5, 0.8333, 0.3447], ["H", 0.5, 0.3333, 0.3447], ["H", 0.6667, 0.6667, 0.3447], ["H", 0.8333, 0.0, 0.3447], ["H", 0.6667, 0.1667, 0.3447], ["H", 0.8333, 0.5, 0.3447], ["H", 0.0, 0.8333, 0.3447], ["H", 0.0, 0.3333, 0.3447], ["Si", 0.0005, 0.5018, 0.0006], ["Si", 0.1701, 0.8341, 0.0008], ["Si", 0.0029, 0.0058, 0.0006], ["Si", 0.1677, 0.3351, 0.0015], ["Si", 0.3332, 0.6649, 0.0007], ["Si", 0.335, 0.1693, 0.0017], ["Si", 0.5025, 0.5055, 0.0018], ["Si", 0.6752, 0.8479, 0.9946], ["Si", 0.5024, 0.0048, 0.0015], ["Si", 0.6666, 0.339, 0.9984], ["Si", 0.8387, 0.6743, 1.0], ["Si", 0.8335, 0.174, 1.0], ["C", 0.1687, 0.6673, 0.0146], ["C", 0.3351, 0.0023, 0.0143], ["C", 0.1684, 0.1692, 0.015], ["C", 0.3343, 0.5017, 0.0155], ["C", 0.5035, 0.8352, 0.0117], ["C", 0.5022, 0.3374, 0.014], ["C", 0.6711, 0.6767, 0.0119], ["C", 0.8347, 0.0055, 0.013], ["C", 0.6671, 0.1731, 0.0142], ["C", 0.8333, 0.5037, 0.0133], ["C", 0.0044, 0.8386, 0.014], ["C", 0.0012, 0.3356, 0.0144], ["Si", 0.1671, 0.6665, 0.0559], ["Si", 0.3335, 0.0002, 0.0559], ["Si", 0.1666, 0.1669, 0.0561], ["Si", 0.3331, 0.5002, 0.0563], ["Si", 0.5016, 0.8333, 0.0548], ["Si", 0.5008, 0.334, 0.0557], ["Si", 0.6678, 0.6698, 0.0547], ["Si", 0.8328, 0.0003, 0.055], ["Si", 0.6669, 0.1684, 0.0556], ["Si", 0.8328, 0.5003, 0.0552], ["Si", 0.0007, 0.8341, 0.0556], ["Si", 0.0001, 0.3334, 0.0557], ["C", 0.1667, 0.5, 0.0693], ["C", 0.3333, 0.8333, 0.0693], ["C", 0.1667, 1.0, 0.0693], ["C", 0.3333, 0.3333, 0.0693], ["C", 0.5, 0.6667, 0.0693], ["C", 0.5, 0.1667, 0.0693], ["C", 0.6667, 0.5, 0.0693], ["C", 0.8333, 0.8333, 0.0693], ["C", 0.6667, 1.0, 0.0693], ["C", 0.8333, 0.3333, 0.0693], ["C", 0.0, 0.6667, 0.0693], ["C", 0.0, 0.1667, 0.0693], ["Si", 0.1667, 0.5, 0.111], ["Si", 0.3333, 0.8333, 0.111], ["Si", 0.1667, 1.0, 0.111], ["Si", 0.3333, 0.3333, 0.111], ["Si", 0.5, 0.6667, 0.111], ["Si", 0.5, 0.1667, 0.111], ["Si", 0.6667, 0.5, 0.111], ["Si", 0.8333, 0.8333, 0.111], ["Si", 0.6667, 1.0, 0.111], ["Si", 0.8333, 0.3333, 0.111], ["Si", 0.0, 0.6667, 0.111], ["Si", 0.0, 0.1667, 0.111], ["C", 0.1667, 0.6667, 0.1249], ["C", 0.3333, 0.0, 0.1249], ["C", 0.1667, 0.1667, 0.1249], ["C", 0.3333, 0.5, 0.1249], ["C", 0.5, 0.8333, 0.1249], ["C", 0.5, 0.3333, 0.1249], ["C", 0.6667, 0.6667, 0.1249], ["C", 0.8333, 0.0, 0.1249], ["C", 0.6667, 0.1667, 0.1249], ["C", 0.8333, 0.5, 0.1249], ["C", 0.0, 0.8333, 0.1249], ["C", 0.0, 0.3333, 0.1249], ["Si", 0.1667, 0.6667, 0.1666], ["Si", 0.3333, 0.0, 0.1666], ["Si", 0.1667, 0.1667, 0.1666], ["Si", 0.3333, 0.5, 0.1666], ["Si", 0.5, 0.8333, 0.1666], ["Si", 0.5, 0.3333, 0.1666], ["Si", 0.6667, 0.6667, 0.1666], ["Si", 0.8333, 0.0, 0.1666], ["Si", 0.6667, 0.1667, 0.1666], ["Si", 0.8333, 0.5, 0.1666], ["Si", 0.0, 0.8333, 0.1666], ["Si", 0.0, 0.3333, 0.1666], ["C", 1.0, 0.5, 0.1803], ["C", 0.1667, 0.8333, 0.1803], ["C", 0.0, 0.0, 0.1803], ["C", 0.1667, 0.3333, 0.1803], ["C", 0.3333, 0.6667, 0.1803], ["C", 0.3333, 0.1667, 0.1803], ["C", 0.5, 0.5, 0.1803], ["C", 0.6667, 0.8333, 0.1803], ["C", 0.5, 1.0, 0.1803], ["C", 0.6667, 0.3333, 0.1803], ["C", 0.8333, 0.6667, 0.1803], ["C", 0.8333, 0.1667, 0.1803], ["Si", 1.0, 0.5, 0.2221], ["Si", 0.1667, 0.8333, 0.2221], ["Si", 0.0, 0.0, 0.2221], ["Si", 0.1667, 0.3333, 0.2221], ["Si", 0.3333, 0.6667, 0.2221], ["Si", 0.3333, 0.1667, 0.2221], ["Si", 0.5, 0.5, 0.2221], ["Si", 0.6667, 0.8333, 0.2221], ["Si", 0.5, 1.0, 0.2221], ["Si", 0.6667, 0.3333, 0.2221], ["Si", 0.8333, 0.6667, 0.2221], ["Si", 0.8333, 0.1667, 0.2221], ["C", 0.1667, 0.6667, 0.236], ["C", 0.3333, 0.0, 0.236], ["C", 0.1667, 0.1667, 0.236], ["C", 0.3333, 0.5, 0.236], ["C", 0.5, 0.8333, 0.236], ["C", 0.5, 0.3333, 0.236], ["C", 0.6667, 0.6667, 0.236], ["C", 0.8333, 0.0, 0.236], ["C", 0.6667, 0.1667, 0.236], ["C", 0.8333, 0.5, 0.236], ["C", 0.0, 0.8333, 0.236], ["C", 0.0, 0.3333, 0.236], ["H", 0.1667, 0.6667, 0.2596], ["H", 0.3333, 0.0, 0.2596], ["H", 0.1667, 0.1667, 0.2596], ["H", 0.3333, 0.5, 0.2596], ["H", 0.5, 0.8333, 0.2596], ["H", 0.5, 0.3333, 0.2596], ["H", 0.6667, 0.6667, 0.2596], ["H", 0.8333, 0.0, 0.2596], ["H", 0.6667, 0.1667, 0.2596], ["H", 0.8333, 0.5, 0.2596], ["H", 0.0, 0.8333, 0.2596], ["H", 0.0, 0.3333, 0.2596], ["O", 0.9626, 0.752, 0.8621], ["Ti", 0.1986, 0.692, 0.663], ["Ti", 0.5993, 0.4547, 0.8317], ["Ti", 0.3893, 0.3541, 0.7853], ["Ti", 0.9248, 0.1344, 0.7516], ["O", 0.4951, 0.9798, 0.6397], ["O", 0.7399, 0.3355, 0.7773], ["N", 0.7744, 0.3125, 0.9117], ["O", 0.2249, 0.2062, 0.9061], ["O", 0.0876, 0.7291, 0.8149], ["O", 0.1485, 0.3199, 0.6391], ["Si", 0.8374, 0.4237, 0.6626], ["O", 0.4983, 0.3048, 0.913], ["O", 0.023, 0.5432, 0.7715], ["Ti", 0.6343, 0.1164, 0.7177], ["Si", 0.9454, 0.635, 0.8371], ["Si", 0.8672, 0.6879, 0.9291], ["O", 0.1137, 0.2561, 0.741], ["O", 0.003, 0.6731, 0.918], ["Ti", 0.2844, 0.4449, 0.8366], ["O", 0.6862, 0.7499, 0.7751], ["N", 0.7031, 0.8952, 0.9547], ["O", 0.7915, 0.177, 0.7397], ["N", 0.1464, 0.3601, 0.8689], ["N", 0.3988, 0.775, 0.6843], ["Si", 0.8228, 0.1513, 0.6727], ["N", 0.0005, 0.5141, 0.6445], ["O", 0.324, 0.6346, 0.9637], ["N", 0.5064, 0.2919, 0.8057], ["O", 0.29, 0.5153, 0.7194], ["N", 0.9064, 0.8502, 0.9133], ["Ti", 0.8379, 0.5316, 0.7735], ["N", 0.6654, 0.0184, 0.6857], ["Si", 0.0644, 0.1339, 0.8037], ["N", 0.567, 0.0436, 0.7915], ["N", 0.4169, 0.7318, 0.7726], ["O", 0.6547, 0.3459, 0.9623], ["O", 0.2963, 0.7745, 0.9133], ["O", 0.1681, 0.823, 0.6409], ["O", 0.7229, 0.5443, 0.9189], ["Si", 0.8724, 0.9588, 0.9373], ["O", 0.9135, 0.1064, 0.916], ["Ti", 0.9424, 0.7148, 0.6769], ["Si", 0.0346, 0.8912, 0.8841], ["Si", 0.2426, 0.4989, 0.8932], ["N", 0.9, 0.1115, 0.797], ["O", 0.6973, 0.2152, 0.8303], ["N", 0.8187, 0.1892, 0.9627], ["O", 0.3126, 0.6495, 0.6368], ["Ti", 0.7704, 0.7586, 0.7373], ["N", 0.01, 0.0212, 0.9627], ["O", 0.2047, 0.9456, 0.8935], ["Ti", 0.1456, 0.672, 0.9386], ["Ti", 0.4294, 0.7109, 0.7198], ["O", 0.9484, 0.499, 0.8539], ["O", 0.5649, 0.2372, 0.7258], ["O", 0.6956, 0.3481, 0.6403], ["Si", 0.5417, 0.8886, 0.6625], ["O", 0.362, 0.2005, 0.6423], ["O", 0.3745, 0.9003, 0.8596], ["O", 0.8705, 0.9603, 0.7412], ["O", 0.9315, 0.7419, 0.7618], ["Si", 0.4107, 0.3417, 0.6647], ["Ti", 0.2004, 0.655, 0.7879], ["Si", 0.6168, 0.2196, 0.7991], ["Ti", 0.093, 0.8533, 0.7832], ["O", 0.1209, 0.495, 0.9151], ["N", 0.59, 0.8358, 0.8241], ["O", 0.8189, 0.2934, 0.6852], ["O", 0.8801, 0.7914, 0.7032], ["O", 0.8504, 0.6947, 0.9644], ["N", 0.2535, 0.2745, 0.6863], ["O", 0.8336, 0.1653, 0.6378], ["Ti", 0.1837, 0.1719, 0.9462], ["O", 0.6344, 0.8346, 0.6417], ["O", 0.042, 0.0401, 0.6428], ["N", 0.2576, 0.6033, 0.8217], ["N", 0.4005, 0.3571, 0.7433], ["O", 0.599, 0.7174, 0.7189], ["O", 0.3643, 0.631, 0.8725], ["Si", 0.343, 0.4963, 0.951], ["O", 0.8208, 0.5273, 0.6862], ["O", 0.8393, 0.1456, 0.8589], ["N", 0.3662, 0.482, 0.9148], ["N", 0.9981, 0.4995, 0.9632], ["Si", 0.1041, 0.1907, 0.6631], ["N", 0.794, 0.5654, 0.8148], ["Ti", 0.7219, 0.0455, 0.8198], ["O", 0.5112, 0.0303, 0.9079], ["Si", 0.2611, 0.3496, 0.7213], ["O", 0.9686, 0.1575, 0.6847], ["O", 0.1775, 0.817, 0.9654], ["O", 0.4908, 0.9399, 0.7346], ["Si", 0.557, 0.3856, 0.725], ["O", 0.668, 0.3926, 0.8635], ["Si", 0.5462, 0.7108, 0.7942], ["Ti", 0.6494, 0.0484, 0.9387], ["O", 0.5146, 0.0099, 0.9655], ["N", 0.2083, 0.2986, 0.8076], ["O", 0.4714, 0.4775, 0.6414], ["Si", 0.349, 0.9223, 0.8947], ["O", 0.8511, 0.7006, 0.6406], ["N", 0.4798, 0.5336, 0.8087], ["O", 0.1039, 0.7128, 0.6938], ["O", 0.3265, 0.1645, 0.9656], ["Si", 0.4493, 0.9085, 0.7693], ["Ti", 0.4052, 0.7637, 0.8438], ["Si", 0.6624, 0.3738, 0.9263], ["O", 0.6973, 0.5204, 0.7424], ["Si", 0.3882, 0.3481, 0.8976], ["O", 0.5348, 0.4043, 0.6901], ["Ti", 0.9987, 0.1648, 0.8779], ["Ti", 0.7918, 0.3297, 0.8666], ["N", 0.1083, 0.0106, 0.7983], ["Ti", 0.9377, 0.345, 0.9377], ["O", 0.03, 0.0223, 0.8653], ["O", 0.2756, 0.8638, 0.7737], ["O", 0.4878, 0.5091, 0.966], ["O", 0.4218, 0.3972, 0.8626], ["N", 0.187, 0.3412, 0.963]]}, "structure_after_r2scan": {"lattice_angstrom": [[9.228, 5.328, 0.0], [-9.228, 5.328, 0.0], [0.0, 0.0, 45.352]], "sites_fractional": [["Si", 0.0, 0.5017, 0.6056], ["Si", 0.167, 0.831, 0.6041], ["Si", 0.0076, 0.0048, 0.6057], ["Si", 0.1627, 0.3307, 0.6032], ["Si", 0.329, 0.6617, 0.6016], ["Si", 0.3398, 0.1708, 0.6052], ["Si", 0.4944, 0.4946, 0.6056], ["Si", 0.6595, 0.8302, 0.6055], ["Si", 0.4977, 0.9943, 0.6041], ["Si", 0.6725, 0.3357, 0.6041], ["Si", 0.8354, 0.6713, 0.6053], ["Si", 0.8319, 0.1639, 0.6024], ["C", 0.1638, 0.6653, 0.5892], ["C", 0.3337, 0.001, 0.5916], ["C", 0.1711, 0.168, 0.5904], ["C", 0.3314, 0.4955, 0.5899], ["C", 0.4979, 0.8306, 0.5892], ["C", 0.5044, 0.3345, 0.5909], ["C", 0.6632, 0.6646, 0.5926], ["C", 0.8339, 0.996, 0.5917], ["C", 0.6646, 0.1644, 0.5905], ["C", 0.8352, 0.5037, 0.5907], ["C", 0.0024, 0.8367, 0.5912], ["C", 0.9979, 0.3335, 0.5902], ["Si", 0.1652, 0.666, 0.5484], ["Si", 0.3332, 0.0003, 0.5492], ["Si", 0.1676, 0.1666, 0.5489], ["Si", 0.3331, 0.4987, 0.5486], ["Si", 0.4999, 0.833, 0.5484], ["Si", 0.5009, 0.3337, 0.5491], ["Si", 0.6655, 0.6659, 0.5497], ["Si", 0.8335, 0.9984, 0.5493], ["Si", 0.6658, 0.1661, 0.5488], ["Si", 0.834, 0.501, 0.5491], ["Si", 0.0005, 0.8342, 0.5492], ["Si", 0.9997, 0.3341, 0.5487], ["C", 0.1667, 0.5, 0.535], ["C", 0.3333, 0.8333, 0.535], ["C", 0.1667, 1.0, 0.535], ["C", 0.3333, 0.3333, 0.535], ["C", 0.5, 0.6667, 0.535], ["C", 0.5, 0.1667, 0.535], ["C", 0.6667, 0.5, 0.535], ["C", 0.8333, 0.8333, 0.535], ["C", 0.6667, 1.0, 0.535], ["C", 0.8333, 0.3333, 0.535], ["C", 0.0, 0.6667, 0.535], ["C", 0.0, 0.1667, 0.535], ["Si", 0.1667, 0.5, 0.4932], ["Si", 0.3333, 0.8333, 0.4932], ["Si", 0.1667, 1.0, 0.4932], ["Si", 0.3333, 0.3333, 0.4932], ["Si", 0.5, 0.6667, 0.4932], ["Si", 0.5, 0.1667, 0.4932], ["Si", 0.6667, 0.5, 0.4932], ["Si", 0.8333, 0.8333, 0.4932], ["Si", 0.6667, 1.0, 0.4932], ["Si", 0.8333, 0.3333, 0.4932], ["Si", 0.0, 0.6667, 0.4932], ["Si", 0.0, 0.1667, 0.4932], ["C", 0.1667, 0.6667, 0.4793], ["C", 0.3333, 0.0, 0.4793], ["C", 0.1667, 0.1667, 0.4793], ["C", 0.3333, 0.5, 0.4793], ["C", 0.5, 0.8333, 0.4793], ["C", 0.5, 0.3333, 0.4793], ["C", 0.6667, 0.6667, 0.4793], ["C", 0.8333, 0.0, 0.4793], ["C", 0.6667, 0.1667, 0.4793], ["C", 0.8333, 0.5, 0.4793], ["C", 0.0, 0.8333, 0.4793], ["C", 0.0, 0.3333, 0.4793], ["Si", 0.1667, 0.6667, 0.4377], ["Si", 0.3333, 0.0, 0.4377], ["Si", 0.1667, 0.1667, 0.4377], ["Si", 0.3333, 0.5, 0.4377], ["Si", 0.5, 0.8333, 0.4377], ["Si", 0.5, 0.3333, 0.4377], ["Si", 0.6667, 0.6667, 0.4377], ["Si", 0.8333, 0.0, 0.4377], ["Si", 0.6667, 0.1667, 0.4377], ["Si", 0.8333, 0.5, 0.4377], ["Si", 0.0, 0.8333, 0.4377], ["Si", 0.0, 0.3333, 0.4377], ["C", 1.0, 0.5, 0.4239], ["C", 0.1667, 0.8333, 0.4239], ["C", 0.0, 0.0, 0.4239], ["C", 0.1667, 0.3333, 0.4239], ["C", 0.3333, 0.6667, 0.4239], ["C", 0.3333, 0.1667, 0.4239], ["C", 0.5, 0.5, 0.4239], ["C", 0.6667, 0.8333, 0.4239], ["C", 0.5, 1.0, 0.4239], ["C", 0.6667, 0.3333, 0.4239], ["C", 0.8333, 0.6667, 0.4239], ["C", 0.8333, 0.1667, 0.4239], ["Si", 1.0, 0.5, 0.3822], ["Si", 0.1667, 0.8333, 0.3822], ["Si", 0.0, 0.0, 0.3822], ["Si", 0.1667, 0.3333, 0.3822], ["Si", 0.3333, 0.6667, 0.3822], ["Si", 0.3333, 0.1667, 0.3822], ["Si", 0.5, 0.5, 0.3822], ["Si", 0.6667, 0.8333, 0.3822], ["Si", 0.5, 1.0, 0.3822], ["Si", 0.6667, 0.3333, 0.3822], ["Si", 0.8333, 0.6667, 0.3822], ["Si", 0.8333, 0.1667, 0.3822], ["C", 0.1667, 0.6667, 0.3683], ["C", 0.3333, 0.0, 0.3683], ["C", 0.1667, 0.1667, 0.3683], ["C", 0.3333, 0.5, 0.3683], ["C", 0.5, 0.8333, 0.3683], ["C", 0.5, 0.3333, 0.3683], ["C", 0.6667, 0.6667, 0.3683], ["C", 0.8333, 0.0, 0.3683], ["C", 0.6667, 0.1667, 0.3683], ["C", 0.8333, 0.5, 0.3683], ["C", 0.0, 0.8333, 0.3683], ["C", 0.0, 0.3333, 0.3683], ["H", 0.1667, 0.6667, 0.3447], ["H", 0.3333, 0.0, 0.3447], ["H", 0.1667, 0.1667, 0.3447], ["H", 0.3333, 0.5, 0.3447], ["H", 0.5, 0.8333, 0.3447], ["H", 0.5, 0.3333, 0.3447], ["H", 0.6667, 0.6667, 0.3447], ["H", 0.8333, 0.0, 0.3447], ["H", 0.6667, 0.1667, 0.3447], ["H", 0.8333, 0.5, 0.3447], ["H", 0.0, 0.8333, 0.3447], ["H", 0.0, 0.3333, 0.3447], ["Si", 0.9978, 0.498, 0.0004], ["Si", 0.1682, 0.8303, 0.0003], ["Si", 0.9997, 0.0007, 0.0003], ["Si", 0.1657, 0.3314, 0.0014], ["Si", 0.3311, 0.6613, 0.0003], ["Si", 0.3331, 0.1656, 0.0016], ["Si", 0.5005, 0.5021, 0.0014], ["Si", 0.6728, 0.8431, 0.9945], ["Si", 0.5007, 0.0016, 0.001], ["Si", 0.6639, 0.335, 0.9986], ["Si", 0.8358, 0.6694, 0.9997], ["Si", 0.8315, 0.1697, 0.9998], ["C", 0.1671, 0.6642, 0.0143], ["C", 0.3335, 0.9988, 0.014], ["C", 0.1661, 0.1652, 0.0148], ["C", 0.333, 0.4992, 0.0152], ["C", 0.5011, 0.8319, 0.0114], ["C", 0.4999, 0.3344, 0.0138], ["C", 0.6692, 0.6725, 0.0118], ["C", 0.8327, 0.0017, 0.013], ["C", 0.6652, 0.1696, 0.014], ["C", 0.8311, 0.5003, 0.0132], ["C", 0.0022, 0.8342, 0.0136], ["C", 0.9993, 0.3326, 0.0142], ["Si", 0.1667, 0.6658, 0.0557], ["Si", 0.3332, 0.9996, 0.0557], ["Si", 0.1661, 0.1662, 0.056], ["Si", 0.3328, 0.4997, 0.0561], ["Si", 0.501, 0.8326, 0.0546], ["Si", 0.5002, 0.3334, 0.0556], ["Si", 0.6674, 0.669, 0.0546], ["Si", 0.8325, 0.9997, 0.0549], ["Si", 0.6665, 0.1677, 0.0554], ["Si", 0.8325, 0.4997, 0.0551], ["Si", 0.0005, 0.8334, 0.0553], ["Si", 0.9997, 0.3328, 0.0557], ["C", 0.1667, 0.5, 0.0693], ["C", 0.3333, 0.8333, 0.0693], ["C", 0.1667, 1.0, 0.0693], ["C", 0.3333, 0.3333, 0.0693], ["C", 0.5, 0.6667, 0.0693], ["C", 0.5, 0.1667, 0.0693], ["C", 0.6667, 0.5, 0.0693], ["C", 0.8333, 0.8333, 0.0693], ["C", 0.6667, 1.0, 0.0693], ["C", 0.8333, 0.3333, 0.0693], ["C", 0.0, 0.6667, 0.0693], ["C", 0.0, 0.1667, 0.0693], ["Si", 0.1667, 0.5, 0.111], ["Si", 0.3333, 0.8333, 0.111], ["Si", 0.1667, 1.0, 0.111], ["Si", 0.3333, 0.3333, 0.111], ["Si", 0.5, 0.6667, 0.111], ["Si", 0.5, 0.1667, 0.111], ["Si", 0.6667, 0.5, 0.111], ["Si", 0.8333, 0.8333, 0.111], ["Si", 0.6667, 1.0, 0.111], ["Si", 0.8333, 0.3333, 0.111], ["Si", 0.0, 0.6667, 0.111], ["Si", 0.0, 0.1667, 0.111], ["C", 0.1667, 0.6667, 0.1249], ["C", 0.3333, 0.0, 0.1249], ["C", 0.1667, 0.1667, 0.1249], ["C", 0.3333, 0.5, 0.1249], ["C", 0.5, 0.8333, 0.1249], ["C", 0.5, 0.3333, 0.1249], ["C", 0.6667, 0.6667, 0.1249], ["C", 0.8333, 0.0, 0.1249], ["C", 0.6667, 0.1667, 0.1249], ["C", 0.8333, 0.5, 0.1249], ["C", 0.0, 0.8333, 0.1249], ["C", 0.0, 0.3333, 0.1249], ["Si", 0.1667, 0.6667, 0.1666], ["Si", 0.3333, 0.0, 0.1666], ["Si", 0.1667, 0.1667, 0.1666], ["Si", 0.3333, 0.5, 0.1666], ["Si", 0.5, 0.8333, 0.1666], ["Si", 0.5, 0.3333, 0.1666], ["Si", 0.6667, 0.6667, 0.1666], ["Si", 0.8333, 0.0, 0.1666], ["Si", 0.6667, 0.1667, 0.1666], ["Si", 0.8333, 0.5, 0.1666], ["Si", 0.0, 0.8333, 0.1666], ["Si", 0.0, 0.3333, 0.1666], ["C", 1.0, 0.5, 0.1803], ["C", 0.1667, 0.8333, 0.1803], ["C", 0.0, 0.0, 0.1803], ["C", 0.1667, 0.3333, 0.1803], ["C", 0.3333, 0.6667, 0.1803], ["C", 0.3333, 0.1667, 0.1803], ["C", 0.5, 0.5, 0.1803], ["C", 0.6667, 0.8333, 0.1803], ["C", 0.5, 1.0, 0.1803], ["C", 0.6667, 0.3333, 0.1803], ["C", 0.8333, 0.6667, 0.1803], ["C", 0.8333, 0.1667, 0.1803], ["Si", 1.0, 0.5, 0.2221], ["Si", 0.1667, 0.8333, 0.2221], ["Si", 0.0, 0.0, 0.2221], ["Si", 0.1667, 0.3333, 0.2221], ["Si", 0.3333, 0.6667, 0.2221], ["Si", 0.3333, 0.1667, 0.2221], ["Si", 0.5, 0.5, 0.2221], ["Si", 0.6667, 0.8333, 0.2221], ["Si", 0.5, 1.0, 0.2221], ["Si", 0.6667, 0.3333, 0.2221], ["Si", 0.8333, 0.6667, 0.2221], ["Si", 0.8333, 0.1667, 0.2221], ["C", 0.1667, 0.6667, 0.236], ["C", 0.3333, 0.0, 0.236], ["C", 0.1667, 0.1667, 0.236], ["C", 0.3333, 0.5, 0.236], ["C", 0.5, 0.8333, 0.236], ["C", 0.5, 0.3333, 0.236], ["C", 0.6667, 0.6667, 0.236], ["C", 0.8333, 0.0, 0.236], ["C", 0.6667, 0.1667, 0.236], ["C", 0.8333, 0.5, 0.236], ["C", 0.0, 0.8333, 0.236], ["C", 0.0, 0.3333, 0.236], ["H", 0.1667, 0.6667, 0.2596], ["H", 0.3333, 0.0, 0.2596], ["H", 0.1667, 0.1667, 0.2596], ["H", 0.3333, 0.5, 0.2596], ["H", 0.5, 0.8333, 0.2596], ["H", 0.5, 0.3333, 0.2596], ["H", 0.6667, 0.6667, 0.2596], ["H", 0.8333, 0.0, 0.2596], ["H", 0.6667, 0.1667, 0.2596], ["H", 0.8333, 0.5, 0.2596], ["H", 0.0, 0.8333, 0.2596], ["H", 0.0, 0.3333, 0.2596], ["O", 0.9493, 0.7315, 0.8612], ["Ti", 0.1921, 0.6832, 0.6619], ["Ti", 0.5759, 0.4257, 0.8311], ["Ti", 0.3612, 0.3143, 0.7855], ["Ti", 0.911, 0.1092, 0.7521], ["O", 0.4906, 0.9719, 0.6399], ["O", 0.7179, 0.3072, 0.7775], ["N", 0.7615, 0.293, 0.912], ["O", 0.2154, 0.1856, 0.9063], ["O", 0.0659, 0.7011, 0.8137], ["O", 0.1445, 0.3124, 0.6391], ["Si", 0.8353, 0.4155, 0.6625], ["O", 0.4899, 0.2918, 0.9135], ["O", 0.0021, 0.5114, 0.7712], ["Ti", 0.6236, 0.0925, 0.7192], ["Si", 0.9259, 0.6102, 0.8368], ["Si", 0.862, 0.6752, 0.9287], ["O", 0.1025, 0.2266, 0.7413], ["O", 0.9996, 0.6633, 0.9176], ["Ti", 0.2656, 0.4188, 0.8364], ["O", 0.6707, 0.7168, 0.7755], ["N", 0.6985, 0.8863, 0.9546], ["O", 0.7866, 0.1641, 0.7402], ["N", 0.1279, 0.3355, 0.8692], ["N", 0.3952, 0.7616, 0.6843], ["Si", 0.8186, 0.1437, 0.6728], ["N", 0.9981, 0.5097, 0.6442], ["O", 0.3178, 0.6272, 0.963], ["N", 0.485, 0.2605, 0.8062], ["O", 0.274, 0.4916, 0.7195], ["N", 0.9, 0.8365, 0.9126], ["Ti", 0.8192, 0.5026, 0.7735], ["N", 0.6602, 0.0092, 0.6858], ["Si", 0.047, 0.1017, 0.8044], ["N", 0.5487, 0.0139, 0.7918], ["N", 0.4026, 0.7027, 0.7729], ["O", 0.6511, 0.3396, 0.9624], ["O", 0.2897, 0.7576, 0.9115], ["O", 0.1678, 0.8177, 0.6404], ["O", 0.7195, 0.5306, 0.918], ["Si", 0.8652, 0.9443, 0.9369], ["O", 0.9016, 0.088, 0.9151], ["Ti", 0.9363, 0.7045, 0.6771], ["Si", 0.0255, 0.8724, 0.8831], ["Si", 0.2269, 0.4762, 0.893], ["N", 0.8806, 0.0745, 0.7973], ["O", 0.6837, 0.1883, 0.8301], ["N", 0.8162, 0.1811, 0.9624], ["O", 0.3116, 0.6477, 0.6366], ["Ti", 0.7544, 0.7323, 0.737], ["N", 0.0044, 0.0125, 0.9622], ["O", 0.1967, 0.9268, 0.8913], ["Ti", 0.1439, 0.6653, 0.9386], ["Ti", 0.4165, 0.6869, 0.7188], ["O", 0.9277, 0.4731, 0.8532], ["O", 0.5487, 0.2107, 0.7255], ["O", 0.6948, 0.3425, 0.6402], ["Si", 0.5369, 0.8789, 0.6621], ["O", 0.3588, 0.192, 0.6418], ["O", 0.3691, 0.882, 0.8583], ["O", 0.8389, 0.9334, 0.7406], ["O", 0.9167, 0.7167, 0.7622], ["Si", 0.4055, 0.3307, 0.6644], ["Ti", 0.1805, 0.6214, 0.7871], ["Si", 0.5978, 0.1893, 0.7996], ["Ti", 0.0814, 0.8282, 0.7819], ["O", 0.1101, 0.481, 0.9147], ["N", 0.5737, 0.8035, 0.824], ["O", 0.8198, 0.2875, 0.6851], ["O", 0.8753, 0.7774, 0.7049], ["O", 0.8442, 0.6849, 0.9639], ["N", 0.2472, 0.2601, 0.6859], ["O", 0.8289, 0.1578, 0.638], ["Ti", 0.178, 0.1627, 0.9464], ["O", 0.6318, 0.8282, 0.6415], ["O", 0.038, 0.0322, 0.6422], ["N", 0.2375, 0.5753, 0.8211], ["N", 0.3877, 0.3341, 0.7436], ["O", 0.5837, 0.6876, 0.7183], ["O", 0.348, 0.6029, 0.8711], ["Si", 0.3371, 0.4876, 0.9507], ["O", 0.8164, 0.5179, 0.6862], ["O", 0.8194, 0.1069, 0.8579], ["N", 0.3529, 0.4631, 0.9145], ["N", 0.995, 0.493, 0.9629], ["Si", 0.0986, 0.1807, 0.6626], ["N", 0.7718, 0.5373, 0.8149], ["Ti", 0.7075, 0.0149, 0.8206], ["O", 0.5044, 0.0158, 0.9064], ["Si", 0.2482, 0.3271, 0.7213], ["O", 0.9633, 0.1463, 0.6844], ["O", 0.1754, 0.8115, 0.9647], ["O", 0.4819, 0.9136, 0.7352], ["Si", 0.5432, 0.3604, 0.725], ["O", 0.6478, 0.3638, 0.863], ["Si", 0.5297, 0.6784, 0.7939], ["Ti", 0.6467, 0.0423, 0.9382], ["O", 0.5123, 0.0067, 0.9647], ["N", 0.1839, 0.2708, 0.809], ["O", 0.4679, 0.4688, 0.6417], ["Si", 0.343, 0.9065, 0.8933], ["O", 0.8491, 0.694, 0.6408], ["N", 0.4558, 0.4975, 0.8075], ["O", 0.1005, 0.7063, 0.6933], ["O", 0.323, 0.1585, 0.9654], ["Si", 0.4343, 0.8773, 0.7695], ["Ti", 0.3897, 0.7383, 0.843], ["Si", 0.6541, 0.3605, 0.9264], ["O", 0.6853, 0.4942, 0.742], ["Si", 0.3769, 0.3295, 0.8978], ["O", 0.5271, 0.3867, 0.6903], ["Ti", 0.9828, 0.1397, 0.8771], ["Ti", 0.7714, 0.3045, 0.8664], ["N", 0.112, 0.0, 0.7932], ["Ti", 0.9308, 0.3387, 0.9378], ["O", 0.023, 0.0031, 0.8635], ["O", 0.2581, 0.8293, 0.7723], ["O", 0.4842, 0.5054, 0.9655], ["O", 0.4055, 0.3729, 0.8626], ["N", 0.1828, 0.3339, 0.963]]}, "definitions": "The barrier for holes is the channel's valence edge less the insulator's, and that for electrons is the insulator's conduction edge less the channel's. By our own rule, the glass's valence edge passes over one filled level for every 20 anions, which in oxides usually puts it 0.2 to 0.7 eV under the highest, and with nitrogen can put it further. Its conduction edge passes over up to as many empty levels that are spread over fewer than ten atoms.", "run_times": ["r²SCAN and HSE06 on the channel's crystal (8 atoms): 8 s on 16 vCPUs (Intel Xeon).", "melt, quench and vibrations of the glass with PET-MAD, 6 runs (115 atoms): 1,496 to 3,101 s each on 4 vCPUs (AMD EPYC).", "r²SCAN relaxation of the glass in the DFT code, 6 runs (115 atoms): 349 to 1,073 s each on 16 vCPUs (Intel Xeon).", "levels of the glass in the DFT code, once with HSE06 and twice with dielectric-dependent PBE0, 6 runs (115 atoms): 582 to 804 s each on 16 vCPUs (Intel Xeon).", "melt and quench of the insulator on the channel with PET-MAD, 10 runs (288 atoms): 1,147 to 1,792 s each on 16 vCPUs (AMD EPYC).", "r²SCAN relaxation of the stack in the DFT code, 10 runs (384 atoms): 195 to 836 s each on 16 vCPUs (Intel Xeon)."]}